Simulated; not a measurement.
{"formula": "Y2CoSi3", "space_group": "P6/mmm", "property": "plasma frequency and Fermi velocity", "method": {"name": "r²SCAN", "program": "The DFT code and BoltzTraP2 26.3.1", "known_error": "In our tests on 28 metals, its plasma frequencies missed the measured ones by 13% in the median and were mostly too high, most of all in the magnets Fe and FeSn, at 1.7 and 2.6 times the measured."}, "notes": ["BoltzTraP2 interpolated the bands from 561 irreducible k-points. The sums over the Fermi surface are at 300 K, without spin–orbit coupling. The plasma frequency is Drude's, unscreened. All electrons are taken to have one mean free path λ, which isn't calculated. Correlations that make electrons heavier are left out.", "The remaining notes are on the crystal's structure and ground state.", "r²SCAN puts the magnetic metals Cr, Fe and Co too low in energy beside many of their compounds, so one that has been made can seem unstable, most of all where that element is among its competing phases."], "structure": {"cell": {"a": 7.932, "c": 4.048}, "sites": [["Y", "1a", 0, 0, 0], ["Y", "3f", 0.5, 0, 0], ["Co", "2d", "1/3", "2/3", 0.5], ["Si", "6m", 0.1723, 0.3446, 0.5]], "relaxed_in": "r²SCAN", "starting_structure": "a guess, made by putting other elements into another crystal's structure, and relaxing or resizing it with learned potentials"}, "values": {"plasma_frequency_eV": 3.19, "rms_fermi_velocity_1e5_m_per_s": 3.93, "resistivity_times_mean_free_path_1e-16_ohm_m2": 20.2, "lowest_plasma_frequency_eV": 3.01, "highest_plasma_frequency_eV": 3.52, "resistivity_times_mean_free_path_along_best_axis_1e-16_ohm_m2": 15.7, "resistivity_times_mean_free_path_along_worst_axis_1e-16_ohm_m2": 23.5}, "ground_state": {"method": "r²SCAN", "program": "dft", "energy_above_hull_meV_per_atom": 23, "magnetic_order": "none"}, "notes_on_the_results": {"notes": ["The plasma frequency is 3.01 eV in the ab plane and 3.52 along c, with a root mean square of 3.19. On their own k-mesh, these sums have 0.46 states per eV and atom at the Fermi level.", "The resistivity times λ is 23.5 × 10⁻¹⁶ Ω m² in the ab plane and 15.7 along c, with a harmonic mean of 20.2."]}, "run_times": {"this_property": ["r²SCAN single point with band energies (12 atoms, 250 k-points, bands at 49 k-points): 21 s on 4 vCPUs (Intel Xeon).", "r²SCAN single point with band energies, 6 runs (12 atoms, 250 k-points): from 9 s (bands at 228 k-points) to 24 s (bands at 561 k-points) on 16 vCPUs (Intel Xeon), summing to 92 s.", "BoltzTraP2, band interpolation and Boltzmann transport, 4 runs (12 atoms, 7 bands): from 3 s (49 irreducible k-points) to 6 s (561 irreducible k-points) on 4 vCPUs (AMD EPYC), summing to 18 s.", "Together these used 27 vCPU-minutes."]}}